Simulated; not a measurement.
{"series": "surface segregation, as the strain changes (dopant: Ge; crystal: Si; face: (001)-2×1; cover: H)", "what_changes": "the strain", "about": "These values are gathered from the members' own records, and the series may have further members that aren't given here. A pair of members is compared in the methods that have both. The methods disagree on it if two put it in opposite orders, each by more than any stated margin, and it's otherwise too close to tell if one is within that margin. Signs are counted likewise. A percentage is null where the mean size is within the margin. Agreement between methods doesn't show that they're right.", "quantities": [{"quantity": "the segregation energy from a deep layer to the lowest site in the outermost layer of the atoms that it replaces, with any cover left in place, in eV", "methods_and_checks": ["Plane-wave PAW DFT on slabs in the DFT code, with no zero-point terms. The structures were relaxed with r²SCAN+rVV10, and any other method is a single point on those. This sort of step missed our check against measurements. Against 6 measured segregation enthalpies on Si(001) and Ge(001), r²SCAN+rVV10 was off by 0.29 eV on average (53% of their mean size), and too low in 4. On the same structures the error was 0.30 eV (53%) in HSE06-D3(BJ), 0.26 eV (47%) in rev-vdW-DF2, 0.28 eV (51%) in RPBE. Of 9 differences over 0.3 eV between those cases, r²SCAN+rVV10 had the right sign in 8, and was off by 0.39 eV (72%) on average. The references are all one laboratory's, from growth that may not have reached equilibrium, and no compound was checked. RPBE has no dispersion term, so can put a state that dispersion binds, as it does a large adsorbed molecule, far too high. The methods' agreement is therefore also counted without it. "], "members": [{"member": "strained by −3.0% in its plane", "r²SCAN+rVV10": 0.08, "HSE06-D3(BJ)": 0.07, "rev-vdW-DF2": 0.06, "RPBE": 0.05}, {"member": "strained by −1.5% in its plane", "r²SCAN+rVV10": 0.08, "HSE06-D3(BJ)": 0.08, "rev-vdW-DF2": 0.07, "RPBE": 0.06, "ωB97M-V": 0.1}, {"member": "none", "r²SCAN+rVV10": 0.09, "HSE06-D3(BJ)": 0.09, "rev-vdW-DF2": 0.08, "RPBE": 0.07, "ωB97M-V": 0.11}, {"member": "strained by +1.5% in its plane", "r²SCAN+rVV10": 0.1, "HSE06-D3(BJ)": 0.09, "rev-vdW-DF2": 0.09, "RPBE": 0.08, "ωB97M-V": 0.12}, {"member": "strained by +3.0% in its plane", "r²SCAN+rVV10": 0.11, "HSE06-D3(BJ)": 0.1, "rev-vdW-DF2": 0.1, "RPBE": 0.09}], "agreement": {"margin": 0.03, "all methods but RPBE": {"on_each_member's_sign": {"agree": 5, "disagree": 0}, "on_each_pair's_order": {"agree": 0, "disagree": 0, "too_close_to_tell": 10}}, "all methods": {"on_each_member's_sign": {"agree": 5, "disagree": 0}, "on_each_pair's_order": {"agree": 0, "disagree": 0, "too_close_to_tell": 10}}, "HSE06-D3(BJ) against r²SCAN+rVV10": {"on_each_member's_sign": {"agree": 5, "disagree": 0}, "on_each_pair's_order": {"agree": 0, "disagree": 0, "too_close_to_tell": 10}, "mean_difference": -0.006, "mean_absolute_difference_as_percent_of_the_mean_size": 6.5, "mean_absolute_difference_in_changes_between_members_as_percent_of_their_mean_size": null}, "rev-vdW-DF2 against r²SCAN+rVV10": {"on_each_member's_sign": {"agree": 5, "disagree": 0}, "on_each_pair's_order": {"agree": 0, "disagree": 0, "too_close_to_tell": 10}, "mean_difference": -0.012, "mean_absolute_difference_as_percent_of_the_mean_size": 13.0, "mean_absolute_difference_in_changes_between_members_as_percent_of_their_mean_size": null}, "ωB97M-V against r²SCAN+rVV10": {"on_each_member's_sign": {"agree": 3, "disagree": 0}, "on_each_pair's_order": {"agree": 0, "disagree": 0, "too_close_to_tell": 3}, "mean_difference": 0.02, "mean_absolute_difference_as_percent_of_the_mean_size": 22.2, "mean_absolute_difference_in_changes_between_members_as_percent_of_their_mean_size": null}, "RPBE against r²SCAN+rVV10": {"on_each_member's_sign": {"agree": 5, "disagree": 0}, "on_each_pair's_order": {"agree": 0, "disagree": 0, "too_close_to_tell": 10}, "mean_difference": -0.022, "mean_absolute_difference_as_percent_of_the_mean_size": 23.9, "mean_absolute_difference_in_changes_between_members_as_percent_of_their_mean_size": null}}}, {"quantity": "the segregation energy from a deep layer to the lowest site in the second outermost layer of the atoms that it replaces, with any cover left in place, in eV", "methods_and_checks": ["Plane-wave PAW DFT on slabs in the DFT code, with no zero-point terms. The structures were relaxed with r²SCAN+rVV10, and any other method is a single point on those. This sort of step missed our check against measurements. Against 6 measured segregation enthalpies on Si(001) and Ge(001), r²SCAN+rVV10 was off by 0.29 eV on average (53% of their mean size), and too low in 4. On the same structures the error was 0.30 eV (53%) in HSE06-D3(BJ), 0.26 eV (47%) in rev-vdW-DF2, 0.28 eV (51%) in RPBE. Of 9 differences over 0.3 eV between those cases, r²SCAN+rVV10 had the right sign in 8, and was off by 0.39 eV (72%) on average. The references are all one laboratory's, from growth that may not have reached equilibrium, and no compound was checked. RPBE has no dispersion term, so can put a state that dispersion binds, as it does a large adsorbed molecule, far too high. The methods' agreement is therefore also counted without it. "], "members": [{"member": "strained by −3.0% in its plane", "r²SCAN+rVV10": -0.01, "HSE06-D3(BJ)": -0.01, "rev-vdW-DF2": -0.02, "RPBE": -0.02}, {"member": "strained by −1.5% in its plane", "r²SCAN+rVV10": -0.02, "HSE06-D3(BJ)": -0.01, "rev-vdW-DF2": -0.02, "RPBE": -0.02, "ωB97M-V": -0.02}, {"member": "none", "r²SCAN+rVV10": -0.02, "HSE06-D3(BJ)": -0.02, "rev-vdW-DF2": -0.03, "RPBE": -0.02, "ωB97M-V": -0.02}, {"member": "strained by +1.5% in its plane", "r²SCAN+rVV10": -0.02, "HSE06-D3(BJ)": -0.02, "rev-vdW-DF2": -0.03, "RPBE": -0.02, "ωB97M-V": -0.02}, {"member": "strained by +3.0% in its plane", "r²SCAN+rVV10": -0.02, "HSE06-D3(BJ)": -0.02, "rev-vdW-DF2": -0.03, "RPBE": -0.02}], "agreement": {"margin": 0.03, "all methods but RPBE": {"on_each_member's_sign": {"agree": 0, "disagree": 0, "too_close_to_tell": 5}, "on_each_pair's_order": {"agree": 0, "disagree": 0, "too_close_to_tell": 10}}, "all methods": {"on_each_member's_sign": {"agree": 0, "disagree": 0, "too_close_to_tell": 5}, "on_each_pair's_order": {"agree": 0, "disagree": 0, "too_close_to_tell": 10}}, "HSE06-D3(BJ) against r²SCAN+rVV10": {"on_each_member's_sign": {"agree": 0, "disagree": 0, "too_close_to_tell": 5}, "on_each_pair's_order": {"agree": 0, "disagree": 0, "too_close_to_tell": 10}, "mean_difference": 0.002, "mean_absolute_difference_as_percent_of_the_mean_size": null, "mean_absolute_difference_in_changes_between_members_as_percent_of_their_mean_size": null}, "rev-vdW-DF2 against r²SCAN+rVV10": {"on_each_member's_sign": {"agree": 0, "disagree": 0, "too_close_to_tell": 5}, "on_each_pair's_order": {"agree": 0, "disagree": 0, "too_close_to_tell": 10}, "mean_difference": -0.008, "mean_absolute_difference_as_percent_of_the_mean_size": null, "mean_absolute_difference_in_changes_between_members_as_percent_of_their_mean_size": null}, "ωB97M-V against r²SCAN+rVV10": {"on_each_member's_sign": {"agree": 0, "disagree": 0, "too_close_to_tell": 3}, "on_each_pair's_order": {"agree": 0, "disagree": 0, "too_close_to_tell": 3}, "mean_difference": 0.0, "mean_absolute_difference_as_percent_of_the_mean_size": null, "mean_absolute_difference_in_changes_between_members_as_percent_of_their_mean_size": null}, "RPBE against r²SCAN+rVV10": {"on_each_member's_sign": {"agree": 0, "disagree": 0, "too_close_to_tell": 5}, "on_each_pair's_order": {"agree": 0, "disagree": 0, "too_close_to_tell": 10}, "mean_difference": -0.002, "mean_absolute_difference_as_percent_of_the_mean_size": null, "mean_absolute_difference_in_changes_between_members_as_percent_of_their_mean_size": null}}}]}